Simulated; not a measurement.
{"formula": "BiAsO3", "space_group": "P2_1/m", "property": "band gap", "method": {"name": "HSE06, without phonons or spin–orbit coupling, but for the values that name the coupling", "program": "dft", "known_error": "In our tests on 56 compounds of Tl, Pb or Bi, HSE06 without spin–orbit coupling missed the measured gap by 0.5 eV on average, and was usually too wide."}, "notes": ["The change that spin–orbit coupling makes to the gap is from HSE06 made self-consistent with it.", "In our tests on 16 gaps under 4 eV, HSE06 with the coupling was 0.2 eV narrower than measured on average, and it can be 1 eV narrower in an ionic crystal.", "Coordinates of k are in the reciprocal axes of the conventional cell."], "structure": {"cell": {"a": 4.157, "b": 5.631, "c": 6.897, "beta": 93.56}, "sites": [["Bi", "2e", 0.1579, 0.25, 0.3219], ["As", "2e", 0.3938, 0.25, 0.8234], ["O", "2e", 0.138, 0.25, 0.0108], ["O", "4f", 0.2298, 0.0113, 0.6737]], "relaxed_in": "r²SCAN+rVV10", "starting_structure": "a calculated one from the Alexandria database"}, "values": {"band_gap_eV": 2.56, "gap_type": "indirect", "valence_top_at": "zone-boundary point k = (0.5, 0, 0)", "conduction_bottom_at": "zone-boundary point k = (0, 0, 0.5)", "least_direct_gap_eV": 3.77, "least_direct_gap_at": "zone-boundary point k = (0, 0, 0.5)", "band_gap_with_spin_orbit_eV": 2.3, "least_direct_gap_with_spin_orbit_eV": 3.43}, "ground_state": {"method": "r²SCAN+rVV10", "program": "dft", "energy_above_hull_meV_per_atom": 98, "band_gap_eV": 1.9, "band_gap_with_spin_orbit_eV": 1.65, "magnetic_order": "none"}, "notes_on_the_results": {"notes": ["The remaining notes are on the crystal's structure and ground state.", "The crystal lies 98 meV per atom above another structure of this formula, one built by analogy with a form of SbAsO₃, in space group P2_1/c."]}, "run_times": {"this_property": ["HSE06 single point with band energies, 2 runs (10 atoms): 9 s (30 k-points, bands at 1 k-point) and 15 s (72 k-points, bands at 4 k-points) on 16 vCPUs (Intel Xeon).", "HSE06+SOC single point with band energies (10 atoms, 30 k-points, bands at 1 k-point): 48 s on 16 vCPUs (Intel Xeon).", "Together these used 19 vCPU-minutes."]}}